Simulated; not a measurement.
{"title": "SiH₃* + H* → SiH₄(g), at two neighbouring top atoms (N–SiH₃ and N–H) on otherwise H-covered GaN(000-1)", "sort": "recombinative desorption", "process": "epitaxy on GaN from the vapour, or its doping, pretreatment or contamination", "equation": "SiH₃* + H* → SiH₄(g)", "surface": "H-covered GaN(000-1): the face that ends in N. Three top atoms in four bear H, except at the reacting site. The site is two neighbouring top atoms (N and N), of which the first bears SiH₃ and the second H. In the equation, * marks a group on the surface.", "series": [{"series": "recombinative desorption, as the reaction changes (crystal: GaN; face: (000-1); cover of the other sites: H; site: two neighbouring top atoms)", "what_changes": "the reaction", "here": "SiH₃* + H* → SiH₄(g), at two neighbouring top atoms (N–SiH₃ and N–H), with one top atom in four uncovered"}, {"series": "recombinative desorption, as the face changes (reaction: SiH₃* + H* → SiH₄(g); crystal: GaN; cover of the other sites: H)", "what_changes": "the face", "here": "(000-1), at two neighbouring top atoms (N–SiH₃ and N–H), with one top atom in four uncovered"}, {"series": "recombinative desorption, as the crystal changes (reaction: SiH₃* + H* → SiH₄(g); face: (000-1); cover of the other sites: H; at two neighbouring top atoms (N–SiH₃ and N–H), with one top atom in four uncovered)", "what_changes": "the crystal", "here": "GaN"}], "method": {"slab": "The slab has 8 atomic layers, and was built at the bulk's r²SCAN+rVV10 lattice constants. Its lowest two layers are held, as is the underside's ending of H on three dangling bonds in four and NH₃ on the fourth. The top's reconstruction and cover were chosen, and weren't tested against others. For this record DFT relaxed all but the 45 held atoms of the slab's 129 (Ga₄₈SiN₅₁H₂₉), in a periodic cell of 11.01 by 11.01 Å at 120° (1.05 nm²) that is 27.5 Å high.", "dft": "Plane-wave PAW DFT in our DFT code, with a cutoff of 510 eV (around which the plane waves fade out), a 2×2 mesh of k-points shifted from Γ by 0.5 and 0.5 of a step, Gaussian smearing of 0.02 eV and a dipole correction. Each gas is one molecule in a box, at the same cutoff. Structures were converged on r²SCAN+rVV10's own forces, to 0.03 eV/Å unless a doubt says otherwise, by our optimiser, in which a learned potential only chooses the next point. Each energy is then a single point with a search for lower electronic states, magnetic ones included. The values in HSE06-D3(BJ), rev-vdW-DF2 and RPBE are such single points on r²SCAN+rVV10's structures, and not those methods' own minima or saddles. RPBE has no dispersion term, so can put a state that dispersion binds, as it does a large adsorbed molecule, far too high.", "search": "Paths were searched with the potential PET-MAD (PET-MAD-S 1.6, learned from r²SCAN without spin), with D3(BJ) added. From 1 choice of reacting atoms it relaxed 283 poses with the bonds half made, tried to climb from 2 of them to saddles, and drove the bonds from 30 other starts, and found 13 paths, repeats included. 3 of the lowest paths were then tried in DFT. A path, or another reaction altogether, may exist.", "zero_point_terms": "They are harmonic, from the vibrations of 12 atoms at and around the reacting bonds, with all the others held. Each is for r²SCAN+rVV10's own states, and needn't suit a method whose value is between others.", "warnings": "The optimiser's points go through the program's interface for dynamics, which can warn of a trajectory's energy whenever the search jumps to an unrelated structure. A real change of electronic state at a given structure shows against its single point, and is then listed as a doubt."}, "known_errors": ["This sort of step missed our check against measurements. Against 6 measured barriers to the desorption of H₂ from Si, Ge and diamond, and of HCl and HBr from Ge, with zero-point terms added and the lowest of our mechanisms for each, r²SCAN+rVV10 was off by 0.33 eV on average (15% of their mean size), and too high in 4. On the same structures the error was 0.34 eV (15%) in HSE06-D3(BJ), 0.43 eV (19%) in rev-vdW-DF2, 0.49 eV (21%) in RPBE. Of 8 differences over 0.3 eV between those cases, r²SCAN+rVV10 had the right sign in 8, and was off by 0.63 eV (39%) on average. Most of the references rest on desorption peaks with an assumed prefactor, and are uncertain by about 15%. The largest misses, on diamond, are each for one mechanism. ", "In 94 random steps of this kind, a second search with two to four times the tries found a path more than 0.1 eV lower, or one with no barrier, in 6, where barriers averaged 1.0 eV. Six slower ones hadn't ended, and neither search can find a mechanism that wasn't among its routes.", "On our structures, mostly of non-metals, VASP's single points repeated 133 of r²SCAN+rVV10's barriers to 0.008 eV on average (1% of their mean size), and 159 reaction energies to 0.012 eV (1%). A finer k-mesh moved such values by under 0.01 eV on average (under 1%), and by 0.17 eV at most.", "Energies are electronic ones, extrapolated to no smearing, with no zero-point, thermal or entropy terms and no spin–orbit coupling. They hold for this slab and coverage, and the slab's size wasn't varied for this case."], "reacting_bonds": {"where_the_product's_search_began": "the two groups join and leave", "bonds_to_form": ["Si126–H125"], "bonds_to_break": ["N5–Si126", "N3–H125"]}, "outcome": "No path for this step was found, so the barrier is unknown. One search ended thus: “The search hadn't ended after 540 DFT calculations.” The product is the lowest that a separate search with the potential found, relaxed by DFT.", "values": [{"quantity": "barrier", "definition": "No path was found.", "eV": null}, {"quantity": "reaction energy", "definition": "The energy of the products apart less that of the surface before the step. It's negative where the step releases energy. The surface after is the lowest of 2 relaxed forms.", "eV": {"r²SCAN+rVV10": 5.23, "HSE06-D3(BJ)": 5.66, "rev-vdW-DF2": 5.19, "RPBE": 4.46}, "agreement": "The slab's 3 methods with dispersion agree on the sign, and span 0.47 eV, or 9% of r²SCAN+rVV10's value. RPBE, without dispersion, has the same sign as r²SCAN+rVV10.", "zero_point_term_to_add_eV": {"r²SCAN+rVV10": -0.21}}], "states": {"about": "All of these are r²SCAN+rVV10's, unless a key names another method. An atom's number is its place in the cell, and a bonded neighbour is any atom within about 1.3 times the sum of the covalent radii, which at a saddle can be a mere contact. Energies count from the surface before the step, with any arriving gas far away. Stiff vibrations are the harmonic ones above 1300 cm⁻¹, of the atoms around the reacting bonds alone. Atoms' moments are Hirshfeld's. A slab's gap and edges are those of the whole thin slab at its k-points, surface states and underside included, so they aren't the material's own. Those points omit Γ, so they can overstate even the slab's gap, and serve only to compare states. Where a molecule has no bound empty level, its LUMO is a state of its box. The dipole is the whole cell's, and is positive where its positive end is on top.", "in_order": [{"state": "the surface before the step", "is": "a minimum", "energy_eV": 0.0, "lengths_Å": {"Si126–H125": 3.33, "N5–Si126": 1.74, "N3–H125": 1.02}, "stiff_vibrations_per_cm": [2169, 2196, 2204, 3456], "bonded_neighbours_Å": {"N3": "H125 1.02, Ga14 1.94, Ga15 1.96, Ga17 1.96", "N5": "Si126 1.74, Ga18 1.97, Ga15 1.99, Ga19 1.99", "H125": "N3 1.02", "Si126": "H129 1.49, H127 1.49, H128 1.49, N5 1.74"}, "bader_charges_e": {"N3": -1.48, "N5": -1.94, "H125": 0.35, "Si126": 2.88}, "gap_eV": {"r²SCAN+rVV10": 3.13, "HSE06-D3(BJ)": 3.95}, "band_edges_from_the_vacuum_eV": {"r²SCAN+rVV10": {"highest_filled": -4.73, "lowest_empty": -1.6}, "HSE06-D3(BJ)": {"highest_filled": -5.24, "lowest_empty": -1.29}}, "dipole_e_Å": -0.06}, {"state": "the surface after the step", "is": "a minimum", "bonded_neighbours_Å": {"N3": "Ga14 1.91, Ga15 1.92, Ga17 1.92", "N5": "Ga18 1.91, Ga15 1.92, Ga19 1.93"}, "bader_charges_e": {"N3": -1.24, "N5": -1.24}, "moments_muB": {"cell": 2.0, "N3": 0.73, "N5": 0.73}, "gap_eV": {"r²SCAN+rVV10": 0.74, "HSE06-D3(BJ)": 1.64}, "band_edges_from_the_vacuum_eV": {"r²SCAN+rVV10": {"highest_filled": -4.74, "lowest_empty": -4.0}, "HSE06-D3(BJ)": {"highest_filled": -5.21, "lowest_empty": -3.57}}, "dipole_e_Å": -0.07}, {"state": "the leaving gas", "is": "a molecule of SiH₄", "lengths_Å": {"Si126–H125": 1.48}, "stiff_vibrations_per_cm": [2239, 2242, 2243, 2243], "bonded_neighbours_Å": {"H125": "Si126 1.48", "Si126": "H125 1.48, H127 1.48, H128 1.48, H129 1.48"}, "bader_charges_e": {"H125": -0.69, "Si126": 2.77}, "homo_lumo_gap_eV": {"r²SCAN+rVV10": 8.81, "HSE06-D3(BJ)": 9.02}}]}, "structures": {"about": "Positions in Å of the reacting groups and the atoms that hold them, with the vacuum along +z. The slab is periodic in its plane, so two bonded atoms may be printed a cell apart. The minima and saddles are r²SCAN+rVV10's.", "the surface before the step": "N3 -0.91 1.59 16.64; N5 1.84 3.18 16.73; Ga14 -1.83 0.00 16.01; Ga15 0.95 1.53 16.05; Ga17 -1.91 3.18 16.05; Ga18 3.67 3.18 16.01; Ga19 0.95 4.83 16.05; H125 -0.92 1.58 17.65; Si126 1.87 3.18 18.47; H127 2.64 4.34 19.01; H128 0.49 3.27 19.02; H129 2.50 1.95 19.02", "the surface after the step": "N3 -0.92 1.59 16.45; N5 1.83 3.18 16.45; Ga14 -1.85 -0.02 16.01; Ga15 0.97 1.51 16.09; Ga17 -1.92 3.19 16.07; Ga18 3.69 3.18 16.01; Ga19 0.94 4.85 16.07"}, "run_times": ["relaxations with the learned potential PET-MAD and D3(BJ) (129 atoms): 49 s on 8 vCPUs (Intel Xeon).", "search for the step's paths with the learned potential PET-MAD and D3(BJ), 2 runs (129 atoms): 7,147 to 8,234 s each on 16 vCPUs (AMD EPYC).", "r²SCAN+rVV10 relaxation in our DFT code, with the learned potential PET-MAD choosing the steps, 5 runs (124 to 129 atoms): 65 to 579 s each on 16 vCPUs (AMD EPYC, Intel Xeon).", "r²SCAN+rVV10 single point in our DFT code, with a search for lower electronic states, 6 runs (124 to 129 atoms): 165 to 1,650 s each on 16 vCPUs (AMD EPYC, Intel Xeon).", "r²SCAN+rVV10 search for saddles and their ends in our DFT code, with the learned potential PET-MAD choosing the steps, 2 runs (129 atoms): 7,642 to 22,787 s each on 16 vCPUs (AMD EPYC, Intel Xeon).", "search for the lowest product with the learned potential PET-MAD and D3(BJ) (129 atoms): 109 s on 16 vCPUs (AMD EPYC).", "r²SCAN+rVV10 relaxation of a molecule in our DFT code, with the learned potential PET-MAD choosing the steps (5 atoms): 21 s on 8 vCPUs (AMD EPYC).", "r²SCAN+rVV10 single point of a molecule in our DFT code, with a search for lower electronic states (5 atoms): 18 s on 8 vCPUs (AMD EPYC).", "rev-vdW-DF2 single point of a molecule in our DFT code, with a search for lower electronic states (5 atoms): 17 s on 8 vCPUs (AMD EPYC 9755).", "RPBE single point of a molecule in our DFT code, with a search for lower electronic states (5 atoms): 8 s on 8 vCPUs (AMD EPYC 9755).", "HSE06-D3(BJ) single point of a molecule in our DFT code, with a search for lower electronic states (5 atoms): 23 s on 8 vCPUs (AMD EPYC 9755).", "rev-vdW-DF2 single point in our DFT code, with a search for lower electronic states, 2 runs (124 to 129 atoms): 265 to 270 s each on 16 vCPUs (AMD EPYC, Intel Xeon Platinum 8259CL).", "RPBE single point in our DFT code, with a search for lower electronic states, 2 runs (124 to 129 atoms): 93 to 218 s each on 16 vCPUs (AMD EPYC, Intel Xeon).", "HSE06-D3(BJ) single point in our DFT code, with a search for lower electronic states, 2 runs (124 to 129 atoms): 25 to 26 s each on one H100.", "r²SCAN+rVV10 force constants by finite differences in our DFT code, 2 runs (124 to 129 atoms): 1,032 to 1,904 s each on 16 vCPUs (AMD EPYC, Intel Xeon).", "r²SCAN+rVV10 force constants by finite differences in our DFT code (5 atoms): 142 s on 8 vCPUs (AMD EPYC 9755)."]}